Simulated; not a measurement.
{"formula": "BaPa2N4", "space_group": "Fd-3m", "property": "orbital make-up of the electronic states", "method": {"name": "r²SCAN, with Löwdin's projections of the states", "program": "our DFT code", "known_error": "In our tests on 61 crystals, our DFT code and VASP agreed within 0.05 eV on a centre and 1 point on a share nine times in ten, but another choice of orbitals often changes a share by 10 to 60% of itself, and typically moves a centre by 0.1 eV, or by 0.3 for an early metal's d and 0.7 for a metal's p."}, "notes": ["Our DFT code projects the states on free atoms' orbitals, made orthogonal by Löwdin's method, and our own script averages over energy, so counts and shares are approximate.", "A shell's centre is the mean energy of the middle 80% of its filled states, over all its element's atoms, and its marks are the means around their 10% and 90% points. Its count includes its share of the bonds, so a formally empty shell has one too.", "What a shell has below the lowest energy that is counted, as in the 2s bands of N, O and F, is left out, so its count can be short.", "Energies are from the valence-band top, and states are counted down to −12 eV, or −17 for Ba 5p. A shell may have gaps between its marks, so its centre is a mean and needn't be a level. Weight in a distant band can pull a mark far out, and the centre too.", "In reality the 5f states of Pa are much changed by spin–orbit coupling and by correlation, which are left out, so their figures are only a rough guide.", "The shares of the highest filled and the lowest empty state are means over any states that are degenerate with them. Those within 0.3 eV can differ, since a flatter band nearby can outweigh that state.", "The rest of the states lies in shells that aren't named, such as most elements' outer s, or in no orbital, as between the atoms. Most metals' empty p shells aren't projected on, so their neighbours' counts and shares take in part of that weight.", "The empty d shell of Ba is projected on for the shares, and not for the counts.", "The d shells of Ba and Pa are wide enough to take in part of the neighbours' states, so their weight in the filled states can be too high.", "These states are calculated without spin–orbit coupling, which would split Ba 5p.", "The remaining notes are on the crystal's structure and ground state.", "Few compounds of Pa have been made, so a missing competing phase is likelier than usual.", "The gap in r²SCAN is typically 20 to 30% too narrow, by our tests.", "With spin–orbit coupling a gap in r²SCAN is usually too narrow, so it needn't be nearer the real one than the gap without."], "values": {"filled_shells": {"Ba 5p": {"electrons_per_atom": 5.9, "centre_eV": -11.37, "lower_mark_eV": -12.6, "upper_mark_eV": -9.6}, "Pa 6d": {"electrons_per_atom": 2.0, "centre_eV": -2.2, "lower_mark_eV": -7.4, "upper_mark_eV": -0.7}, "Pa 5f": {"electrons_per_atom": 1.6, "centre_eV": -0.86, "lower_mark_eV": -3.9, "upper_mark_eV": -0.2}, "N 2p": {"electrons_per_atom": 3.9, "centre_eV": -1.33, "lower_mark_eV": -2.8, "upper_mark_eV": -0.3}}, "shares_within_0.3_eV_of_the_valence_band_top_percent": {"N 2p": 65, "Pa 5f": 23, "Pa 6d": 3, "Ba 5d": 2, "the rest": 7}, "shares_within_0.3_eV_of_the_conduction_band_bottom_percent": {"Pa 5f": 79, "Pa 6d": 10, "Ba 5d": 8, "N 2p": 1, "the rest": 1}, "shares_of_the_highest_filled_state_percent": {"N 2p": 60, "Pa 5f": 31, "the rest": 8}, "shares_of_the_lowest_empty_state_percent": {"Pa 5f": 74, "Ba 5d": 25, "the rest": 1}}, "structure": {"origin_choice": 2, "cell": {"a": 10.177}, "sites": [["Ba", "8a", 0.125, 0.125, 0.125], ["Pa", "16d", 0.5, 0.5, 0.5], ["N", "32e", 0.276, 0.276, 0.276]], "relaxed_in": "r²SCAN", "starting_structure": "a calculated one from the Open Quantum Materials Database"}, "ground_state": {"method": "r²SCAN", "program": "our DFT code", "energy_above_hull_meV_per_atom": 0, "magnetic_order": "none"}, "notes_on_the_results": {"notes": ["The highest energy at which Ba 5p holds most of the states is −10.75 eV, with no empty range between that and the next filled states."]}, "run_times": {"this_property": ["Our DFT code, r²SCAN single point with density of states, 2 runs (14 atoms, 5×5×5 k-mesh, 10×10×10 k-mesh for the density of states): 21 s each on 16 vCPUs (Intel Xeon).", "Of these, the runs added for the analysis of the shells (methods run: r²SCAN) used 5.6 vCPU-minutes.", "Of these, the runs added for the analysis of the band edges (methods run: r²SCAN) used 5.6 vCPU-minutes.", "A calculation may also rest on runs that weren't added for it."]}}